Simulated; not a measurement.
{"formula": "NH4V(NH3)O(PO4)", "space_group": "P2_1", "property": "band gap", "method": {"name": "HSE06, without phonons or spin–orbit coupling", "program": "dft", "known_error": "In our tests on seven magnetic oxides of Ti or V, HSE06's gap was 0.9 to 2.2 eV wider than the measured one."}, "notes": ["The least direct gap is taken within one spin.", "HSE06's band edges were sought on its k-mesh, at points where the ground state's bands lie at or near their edges, and where its own levels pointed to a narrower gap. So a place that symmetry doesn't fix is usually taken from those bands, and is only rough.", "Excitations within a partly filled d shell can absorb light far below this gap.", "Coordinates of k are in the reciprocal axes of the conventional cell.", "The remaining notes are on the crystal's structure and ground state.", "r²SCAN+U+rVV10 can choose the wrong magnetic order, or give one to a crystal that really has none.", "A U can give moments to a compound with one d electron that really has none, as it does the metal SrVO₃, and VO₂, whose ions really pair."], "caution": "The crystal's structure or ground state is in some doubt; see the notes after the results.", "values": {"band_gap_eV": 4.22, "gap_type": "indirect, but nearly direct", "valence_top_at": "near k = (0, 0.29, 0.5)", "conduction_bottom_at": "zone-boundary point k = (0, 0, 0.5)", "least_direct_gap_eV": 4.24, "least_direct_gap_at": "near k = (0, 0.23, 0.5)", "sizes_of_the_largest_moments_within_atomic_spheres_μB": {"V": 0.71, "O": 0.1}}, "structure": {"cell": {"a": 6.727, "b": 4.869, "c": 8.317, "beta": 90.19}, "sites": [["V", "2a", 0.1472, 0, 0.3364], ["P", "2a", 0.1293, 0.0453, 0.7242], ["O", "2a", 0.0323, 0.7182, 0.1894], ["O", "2a", 0.0782, 0.7394, 0.7258], ["O", "2a", 0.1214, 0.1679, 0.5499], ["O", "2a", 0.3282, 0.1426, 0.245], ["O", "2a", 0.3334, 0.0849, 0.7991], ["N", "2a", 0.3333, 0.5652, 0.9837], ["N", "2a", 0.3351, 0.6898, 0.4396], ["H", "2a", 0.2052, 0.5927, 0.0502], ["H", "2a", 0.2608, 0.5191, 0.4774], ["H", "2a", 0.3479, 0.7272, 0.9057], ["H", "2a", 0.3243, 0.3865, 0.9163], ["H", "2a", 0.437, 0.6328, 0.3546], ["H", "2a", 0.4134, 0.7566, 0.5371], ["H", "2a", 0.4522, 0.5568, 0.0611]], "relaxed_in": "r²SCAN+U+rVV10 (U = 1 eV on V)", "starting_structure": "a measured one from the Crystallography Open Database"}, "ground_state": {"method": "r²SCAN+U+rVV10", "program": "dft", "energy_above_hull_meV_per_atom": 0, "band_gap_eV": 2.54, "magnetic_order": "ferromagnetic", "kind_of_order_is_decided_in_this_method": false}, "notes_on_the_results": {"notes": ["Both edges belong to the majority spin.", "The remaining notes are on the crystal's structure and ground state.", "The magnetic order is undecided, since the lowest states are too close to rank with confidence."]}, "run_times": {"this_property": ["HSE06 single point with band energies (32 atoms, 45 k-points, bands at 9 k-points, spin-polarised): 88 s on 16 vCPUs (AMD EPYC)."]}}